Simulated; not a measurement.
{"series": "Films of VIr3 (space group Pm-3m) with diffuse faces", "what_changes": "the face and the current's direction", "about": "These values are gathered from the members' own records, and the series may have further members that aren't given here. A pair of members is compared in the methods that have both. The methods disagree on it if two put it in opposite orders, each by more than any stated margin, and it's otherwise too close to tell if one is within that margin. Signs are counted likewise. A percentage is null where the mean size is within the margin. Agreement between methods doesn't show that they're right.", "quantities": [{"quantity": "the resistivity at 10 nm and 295 K, in µΩ cm", "methods_and_checks": ["Plane-wave PAW DFT, on perfect crystals, each at its functional's own 0 K lattice. Each film or square line is a flawless single crystal at 295 K, with the bulk's bands, and with walls that are assumed to scatter every electron diffusely. Grain boundaries, liners, surface states and confinement are left out, so the narrowest widths only show that model's limit. It's solved in the relaxation-time approximation, in which each state takes the transport time of the nearest patch of the Fermi surface in the bulk's full Boltzmann solution for scattering by phonons. A mean is over 192 evenly spread orientations, as for long grains in series. This model passed its lab check on elemental metals' films. With diffuse faces the main method differed from 16 measured rises in resistivity of thin single-crystal films, of 6 elemental metals and nearly all from one laboratory, by 39% on average (12 too low), where our limit for passing is 50%, and gave about half of the one magnet's. It differed from 12 less certain values by a factor of 1.5 on average. An earlier study of this model missed a stricter limit on more films. Lines are unchecked. No compound has a firm check. The indices count a conventional cell whose a, b and c are 3.81, 3.81 and 3.81 Å."], "members": [{"member": "(001), with the current along [100]", "r²SCAN": 16.7, "PBEsol": 16.7, "RPBE": 18.5, "r²SCAN with spin–orbit coupling": 18.6}, {"member": "(001), with the current at right angles to [100]", "r²SCAN": 16.7, "PBEsol": 16.7, "RPBE": 18.5, "r²SCAN with spin–orbit coupling": 18.6}, {"member": "(110), with the current along [001]", "r²SCAN": 16.0, "PBEsol": 16.1, "RPBE": 17.9, "r²SCAN with spin–orbit coupling": 17.9}, {"member": "(110), with the current at right angles to [001]", "r²SCAN": 15.7, "PBEsol": 15.8, "RPBE": 17.6, "r²SCAN with spin–orbit coupling": 17.5}, {"member": "(111), with the current along [10-1]", "r²SCAN": 16.4, "PBEsol": 16.4, "RPBE": 18.2, "r²SCAN with spin–orbit coupling": 18.3}, {"member": "(111), with the current at right angles to [10-1]", "r²SCAN": 16.4, "PBEsol": 16.4, "RPBE": 18.2, "r²SCAN with spin–orbit coupling": 18.3}], "agreement": {"margin": 0.2, "all methods": {"on_each_member's_sign": {"agree": 6, "disagree": 0}, "on_each_pair's_order": {"agree": 13, "disagree": 0, "too_close_to_tell": 2}}, "PBEsol against r²SCAN": {"on_each_member's_sign": {"agree": 6, "disagree": 0}, "on_each_pair's_order": {"agree": 13, "disagree": 0, "too_close_to_tell": 2}, "mean_difference": 0.0333, "mean_absolute_difference_as_percent_of_the_mean_size": 0.2, "mean_absolute_difference_in_changes_between_members_as_percent_of_their_mean_size": 11.3}, "RPBE against r²SCAN": {"on_each_member's_sign": {"agree": 6, "disagree": 0}, "on_each_pair's_order": {"agree": 13, "disagree": 0, "too_close_to_tell": 2}, "mean_difference": 1.83, "mean_absolute_difference_as_percent_of_the_mean_size": 11.2, "mean_absolute_difference_in_changes_between_members_as_percent_of_their_mean_size": 11.3}, "r²SCAN with spin–orbit coupling against r²SCAN": {"on_each_member's_sign": {"agree": 6, "disagree": 0}, "on_each_pair's_order": {"agree": 13, "disagree": 0, "too_close_to_tell": 2}, "mean_difference": 1.88, "mean_absolute_difference_as_percent_of_the_mean_size": 11.5, "mean_absolute_difference_in_changes_between_members_as_percent_of_their_mean_size": 7.0}}}]}